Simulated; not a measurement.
{"formula": "C17H14O5S", "space_group": "P-1", "property": "relaxed structure and formation energy", "method": {"name": "r²SCAN+rVV10", "program": "dft", "known_error": "On molecular and organic crystals with hydrogen in our tests, none with a Hubbard U, it put 14 formation energies 0.1 eV per atom below their measured enthalpies, and made volumes 5% too small, on average. Its competing phases and elements may have used any of our builds. Put on one zero, their energies agreed within 0.13 meV per atom in nine of ten, but about one magnetic run in fifty ended in another state."}, "notes": ["The hull is built from a list of measured and predicted phases of these elements, in the same method. Most of those were relaxed by a learned potential and then loosely by DFT, which in a few left the potential's cell as it was.", "The formation energy leaves out zero-point energy, which matters with so much hydrogen.", "The cohesive energy is relative to free atoms, and not to free molecules.", "An organic compound can lie far above the hull and still keep, since its bonds change only over high barriers.", "The groups are judged by their atoms' distances, and leave out bonds to metals.", "A label such as C1 counts that element's sites, in the structure's order.", "The formation energy is relative to graphite, H₂ molecules, O₂ molecules and orthorhombic S₈.", "Our list of phases has no other structure of this formula, so none was compared.", "In a crystal of molecules, the gap in r²SCAN+rVV10 was typically 35 to 45% narrower than by G₀W₀ in our tests."], "structure": {"cell": {"a": 7.301, "b": 8.019, "c": 13.102, "alpha": 88.87, "beta": 86.56, "gamma": 75.82}, "sites": [["C", "2i", 0.0183, 0.22, 0.3414], ["C", "2i", 0.0116, 0.2803, 0.6291], ["C", "2i", 0.0445, 0.7173, 0.5529], ["C", "2i", 0.0644, 0.2073, 0.5321], ["C", "2i", 0.1166, 0.2223, 0.7135], ["C", "2i", 0.1347, 0.7916, 0.9753], ["C", "2i", 0.1986, 0.5851, 0.5341], ["C", "2i", 0.2231, 0.0674, 0.5225], ["C", "2i", 0.2545, 0.5147, 0.434], ["C", "2i", 0.2521, 0.469, 0.9914], ["C", "2i", 0.2489, 0.6212, 0.9366], ["C", "2i", 0.2744, 0.0868, 0.6992], ["C", "2i", 0.328, 0.0056, 0.6055], ["C", "2i", 0.3513, 0.3107, 0.9529], ["C", "2i", 0.353, 0.6114, 0.8429], ["C", "2i", 0.4477, 0.3053, 0.8575], ["C", "2i", 0.4508, 0.4545, 0.8022], ["H", "2i", 0.0263, 0.0829, 0.3345], ["H", "2i", 0.0012, 0.8294, 0.937], ["H", "2i", 0.0771, 0.7088, 0.7139], ["H", "2i", 0.0762, 0.2829, 0.7873], ["H", "2i", 0.1006, 0.7886, 0.0574], ["H", "2i", 0.1609, 0.2363, 0.3222], ["H", "2i", 0.1766, 0.4746, 0.0656], ["H", "2i", 0.21, 0.892, 0.9597], ["H", "2i", 0.2638, 0.0065, 0.4488], ["H", "2i", 0.2869, 0.5246, 0.5946], ["H", "2i", 0.3542, 0.1938, 0.9963], ["H", "2i", 0.3583, 0.7284, 0.8011], ["H", "2i", 0.4482, 0.8953, 0.5989], ["H", "2i", 0.4709, 0.551, 0.2708], ["O", "2i", 0.1418, 0.5862, 0.355], ["O", "2i", 0.3416, 0.0095, 0.1231], ["O", "2i", 0.3502, 0.8662, 0.2935], ["O", "2i", 0.3886, 0.3959, 0.4111], ["O", "2i", 0.3811, 0.0243, 0.783], ["S", "2i", 0.4412, 0.8934, 0.1969]], "relaxed_in": "r²SCAN+rVV10", "before_relaxation": {"source": "a measured one from the Crystallography Open Database", "space_group": "P-1", "cell": {"a": 7.558, "b": 8.024, "c": 13.336, "alpha": 88.65, "beta": 87.42, "gamma": 74.34}, "sites": [["C", "2i", 0.0014, 0.2244, 0.3458], ["C", "2i", 0.0161, 0.2787, 0.6289], ["C", "2i", 0.0524, 0.7131, 0.5492], ["C", "2i", 0.0632, 0.2099, 0.5329], ["C", "2i", 0.1235, 0.2188, 0.7102], ["C", "2i", 0.1444, 0.7793, 0.9815], ["C", "2i", 0.204, 0.583, 0.5286], ["C", "2i", 0.2218, 0.0713, 0.5215], ["C", "2i", 0.2537, 0.5151, 0.4288], ["C", "2i", 0.2552, 0.4531, 0.9869], ["C", "2i", 0.2546, 0.6088, 0.9388], ["C", "2i", 0.2802, 0.085, 0.6944], ["C", "2i", 0.3299, 0.0077, 0.6017], ["C", "2i", 0.3503, 0.2967, 0.9458], ["C", "2i", 0.3566, 0.6041, 0.8494], ["C", "2i", 0.4458, 0.2958, 0.8545], ["C", "2i", 0.4516, 0.4487, 0.8059], ["H", "2i", 0.0062, 0.1013, 0.3425], ["H", "2i", 0.0288, 0.8194, 0.9467], ["H", "2i", 0.0894, 0.7093, 0.7004], ["H", "2i", 0.0906, 0.2681, 0.7747], ["H", "2i", 0.1176, 0.7646, 0.0533], ["H", "2i", 0.1227, 0.2401, 0.3269], ["H", "2i", 0.1889, 0.4544, 0.0492], ["H", "2i", 0.2151, 0.8649, 0.9724], ["H", "2i", 0.2552, 0.0205, 0.4574], ["H", "2i", 0.2814, 0.5339, 0.5819], ["H", "2i", 0.3503, 0.1911, 0.9796], ["H", "2i", 0.3616, 0.7098, 0.8172], ["H", "2i", 0.4362, 0.9128, 0.5936], ["H", "2i", 0.4808, 0.5528, 0.256], ["O", "2i", 0.1381, 0.5877, 0.3527], ["O", "2i", 0.3417, 0.0201, 0.1302], ["O", "2i", 0.3573, 0.8702, 0.2944], ["O", "2i", 0.3867, 0.3981, 0.405], ["O", "2i", 0.3891, 0.018, 0.7768], ["S", "2i", 0.443, 0.9019, 0.2015]]}}, "values": {"formation_energy_eV_per_atom": -0.245, "energy_above_hull_meV_per_atom": 222, "cohesive_energy_eV_per_atom": 5.14, "band_gap_eV": 3.01, "gap_is_direct": false, "least_direct_gap_eV": 3.12, "density_g_per_cm3": 1.48, "volume_Å3_per_atom": 10.03, "magnetic_order": "none", "covalent_groups_of_non_metals_per_formula_unit": {"C17H14O5S": 1}, "dimensions_of_bonding": 0, "is_polar": false, "nearest_neighbours_Å": {"C–H": 1.08, "C–O": 1.21, "C–C": 1.36, "O–S": 1.43}, "neighbours": {"C1 and C6": "3 H at 1.09 to 1.10 Å and 1 C at 1.49 to 1.50 Å", "C2 and C12": "1 O at 1.36 to 1.40 Å and 2 C at 1.38 to 1.40 Å", "C3, C4 and C11": "3 C at 1.36 to 1.50 Å", "C5, C7, C8, C10, C13, C14, C15 and C17": "1 H at 1.08 to 1.09 Å and 2 C at 1.36 to 1.43 Å (C–C–C 118 to 123°)", "C9": "2 O at 1.21 and 1.39 Å and 1 C at 1.43 Å", "C16": "2 C at 1.39 Å (122° apart) and 1 S at 1.75 Å", "H1, H2, H3, H4, H5, H6, H7, H8, H9, H10, H11, H12, H13 and H14": "1 C at 1.08 to 1.10 Å", "O1": "2 C at 1.36 and 1.39 Å (122° apart)", "O2 and O3": "1 S at 1.43 Å", "O4": "1 C at 1.21 Å", "O5": "1 C at 1.40 Å and 1 S at 1.63 Å (C–O–S 117°)", "S": "3 O (2 at 1.43 and 1 at 1.63 Å, the nearest two 121° apart) and 1 C at 1.75 Å"}, "lowest_mixture_of_other_formulas": [{"formula": "C", "share_of_atoms": 0.432}, {"formula": "H2O", "space_group": "R-3", "share_of_atoms": 0.405, "formation_energy_eV_per_atom": -1.067, "structure_is_from": "the Materials Project"}, {"formula": "CH4", "space_group": "I-43m", "share_of_atoms": 0.135, "formation_energy_eV_per_atom": -0.258, "structure_is_from": "the Materials Project"}, {"formula": "S", "share_of_atoms": 0.027}], "energy_above_that_mixture_meV_per_atom": 222}, "measured": ["Measured at 153 K: a = 7.558 Å, b = 8.024 Å, c = 13.336 Å, α = 88.65°, β = 87.42° and γ = 74.34° (Yang et al., Acta Crystallographica E, 2012; COD 2234182). The relaxed volume is 4.6% smaller. In the measured cell, the relaxed fractional coordinates put every atom but H within 0.16 Å of its measured place, and every H within 0.29 Å. A measured place of H is often rough, above all where it was found with X-rays, which hardly see H and put it too near the atom that it is bonded to."], "notes_on_the_results": {"notes": ["DFT reaches this structure both by itself and after a learned potential has taken the relaxation's first steps. No distortion of lower symmetry was looked for, except any that an order of spins or orbitals brings, so the crystal may be unstable against one.", "The strongest bonds, judged by their lengths, form separate C₁₇H₁₄O₅S groups, and the shortest contact between those is H–O at 2.22 Å. Between atoms other than H it is O–O at 3.08 Å.", "No moments survive from a start with parallel spins.", "The band gap is indirect, from the zone-boundary point k = (0, 0.5, 0.5) to Γ. The least direct gap lies at a point near k = (0.05, 0.23, 0.08). Here k is in the reciprocal axes of the conventional cell."]}, "run_times": {"relaxation_and_ground_state": ["The learned potential PET-MAD, first guess at the structure, which DFT may not use (74 atoms): 26 s on 4 vCPUs (Intel Xeon).", "r²SCAN+rVV10 single point, 2 runs (74 atoms, 12 k-points, spin-polarised): 20 to 22 s each on 16 vCPUs (Intel Xeon).", "r²SCAN+rVV10 relaxation, 3 runs (74 atoms): from 27 s (12 k-points, 15 steps) to 41 s (12 k-points, 16 steps) on 16 vCPUs (AMD EPYC), summing to 1.7 min.", "r²SCAN+rVV10 single point with band energies, 3 runs (74 atoms, 18 k-points): from 17 s (bands at 30 k-points) to 85 s (bands at 65 k-points) on 16 vCPUs, summing to 2.2 min.", "Together these used 76 vCPU-minutes."]}}